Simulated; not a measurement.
{"formula": "Ti2Fe4Al3", "space_group": "P-3m1", "property": "orbital make-up of the electronic states", "method": {"name": "r²SCAN, with Löwdin's projections of the states", "program": "our DFT code", "known_error": "In our tests on 61 crystals, our DFT code and VASP agreed within 0.05 eV on a centre and 1 point on a share nine times in ten, but another choice of orbitals often changes a share by 10 to 60% of itself, and typically moves a centre by 0.1 eV, or by 0.3 for an early metal's d and 0.7 for a metal's p."}, "notes": ["Our DFT code projects the states on free atoms' orbitals, made orthogonal by Löwdin's method, and our own script averages over energy, so counts and shares are approximate.", "A shell's centre is the mean energy of the middle 80% of its filled states, over all its element's atoms, and its marks are the means around their 10% and 90% points. Its count includes its share of the bonds, so a formally empty shell has one too.", "Energies are from the Fermi level, and states are counted down to −12 eV, or −17 for Ti 3d and Al 3p. A shell may have gaps between its marks, so its centre is a mean and needn't be a level. Weight in a distant band can pull a mark far out, and the centre too.", "Densities of states are of both spins, and are converged to about 5%, except beside narrow peaks and in dips. Those at the Fermi level are averaged over about 0.1 eV, so beside a steep edge they take in its tail.", "The rest of the states lies in shells that aren't named, such as most elements' outer s, or in no orbital, as between the atoms. Most metals' empty p shells aren't projected on, so their neighbours' counts and shares take in part of that weight.", "The remaining notes are on the crystal's structure and ground state.", "r²SCAN puts the magnetic metals Cr, Fe and Co too low in energy beside many of their compounds, so one that has been made can seem unstable, most of all where that element is among its competing phases.", "r²SCAN can give a metal moments that are too large, or that the real one lacks, and can choose the wrong order."], "caution": "The crystal's structure or ground state is in some doubt; see the notes after the results.", "values": {"filled_shells": {"Ti 3d": {"electrons_per_atom": 2.9, "centre_eV": -2.17, "lower_mark_eV": -4.6, "upper_mark_eV": -0.8}, "Fe 3d": {"electrons_per_atom": 7.0, "centre_eV": -1.76, "lower_mark_eV": -3.5, "upper_mark_eV": -0.7}, "Al 3p": {"electrons_per_atom": 2.5, "centre_eV": -3.55, "lower_mark_eV": -6.8, "upper_mark_eV": -1.2}}, "states_at_the_fermi_level_per_eV_per_atom": 0.17, "mean_states_per_eV_per_atom_in_ranges_from_the_fermi_level": {"−1.5 to 0 eV": 1.18, "−0.3 to 0 eV": 0.14, "0 to 0.3 eV": 0.26, "0 to 1.5 eV": 0.59}, "shares_at_the_fermi_level_percent": {"Fe 3d": 61, "Ti 3d": 19, "Al 3p": 11, "the rest": 9}, "states_at_the_fermi_level_per_eV_per_atom_of_its_element": {"Ti 3d": 0.15, "Fe 3d": 0.24, "Al 3p": 0.058}}, "structure": {"cell": {"a": 4.134, "c": 7.643}, "sites": [["Ti", "2d", "1/3", "2/3", 0.2102], ["Fe", "2c", 0, 0, 0.3454], ["Fe", "2d", "1/3", "2/3", 0.8931], ["Al", "1a", 0, 0, 0], ["Al", "2d", "1/3", "2/3", 0.5742]], "relaxed_in": "r²SCAN", "starting_structure": "a calculated one from the Alexandria database"}, "ground_state": {"method": "r²SCAN", "program": "our DFT code", "energy_above_hull_meV_per_atom": 22, "magnetic_order": "ferrimagnetic", "kind_of_order_is_decided_in_this_method": false}, "notes_on_the_results": {"notes": ["Within 1.5 eV of the Fermi level the density of states, per eV and atom and averaged over about 0.1 eV, is highest (1.86) at the lower end of that range. Within 1.5 eV of the Fermi level it is lowest (0.14) at −0.15 eV.", "The remaining notes are on the crystal's structure and ground state.", "The magnetic order is undecided, since the lowest states are too close to rank with confidence."]}, "run_times": {"this_property": ["Our DFT code, r²SCAN single point with density of states (9 atoms, 500 k-points, 2,916-point k-mesh for the density of states, spin-polarised): 32 s on 16 vCPUs (AMD EPYC)."]}}